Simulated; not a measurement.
{"formula": "BaAuF6", "space_group": "C2/m", "property": "band gap", "method": {"name": "HSE06, without phonons or spin–orbit coupling, but for the values that name the coupling", "program": "dft", "known_error": "We have no test on such magnets, and in our tests on 44 magnetic insulators of 3d metals HSE06 missed the measured gap by 0.7 eV on average."}, "notes": ["Whether the gap is direct is judged in the zone of the magnetic cell, which is twice as large as the crystal's primitive cell and folds its bands.", "That is with the moments along c, and is only an estimate, since a magnet's band edges may be other states in the two methods.", "The remaining notes are on the crystal's structure and ground state.", "r²SCAN can choose the wrong magnetic order, or give one to a crystal that really has none."], "caution": "The crystal's structure or ground state is in some doubt; see the notes after the results.", "structure": {"cell": {"a": 8.297, "b": 5.627, "c": 6.051, "beta": 103.25}, "sites": [["Ba", "2a", 0, 0, 0], ["Au", "2d", 0, 0.5, 0.5], ["F", "4i", 0.3349, 0, 0.1541], ["F", "8j", 0.1068, 0.2563, 0.3619]], "relaxed_in": "r²SCAN", "starting_structure": "a calculated one from the Alexandria database"}, "values": {"band_gap_eV": 2.62, "gap_type": "indirect", "least_direct_gap_eV": 2.67, "band_gap_with_spin_orbit_eV": 2.54, "sizes_of_the_largest_moments_within_atomic_spheres_μB": {"Au": 0.39, "F": 0.22}}, "ground_state": {"method": "r²SCAN", "program": "dft", "energy_above_hull_meV_per_atom": 113, "band_gap_eV": 1.29, "band_gap_with_spin_orbit_eV": 1.21, "magnetic_order": "antiferromagnetic", "kind_of_order_is_decided_in_this_method": false}, "notes_on_the_results": {"notes": ["The gap with spin–orbit coupling is HSE06's, less the 0.08 eV that the coupling takes from the gap in r²SCAN on this structure.", "The remaining notes are on the crystal's structure and ground state.", "The crystal's relaxation moved far from the starting structure.", "Another structure of this formula, one from OQMD in space group P-1, lies 90 meV per atom below the crystal.", "The magnetic order is undecided, since the lowest states are too close to rank with confidence.", "The gap depends on the order: in r²SCAN and on the same k-points, another state, with a net moment of 1.0 μB per formula unit, has a gap that is 0.16 eV narrower."]}, "run_times": {"this_property": ["HSE06 single point with band energies (16 atoms, 30 k-points, bands at 5 k-points, spin-polarised): 41 s on 16 vCPUs (AMD EPYC)."]}}